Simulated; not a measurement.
{"formula": "NaTiBr4", "space_group": "P2/m", "property": "electric field gradients and quadrupole couplings", "method": {"name": "r²SCAN+U+rVV10 (U = 1.4 eV on Ti)", "program": "dft", "known_error": "In our tests on 74 crystals, none a known magnet or with a U, 83 quadrupole couplings lay typically 10% from the measured ones, but small ones can be far off, and in four salts with nearly degenerate d orbitals Fe's Mössbauer splittings were mostly 1.6 to 3 times too large."}, "notes": ["The gradients are for atoms at rest. Vzz is the tensor's principal value of largest size. A coupling is the size of eQVzz/h, for the isotope's tabulated quadrupole moment Q (Stone, IAEA, INDC(NDS)-0833, 2021). A site's number counts its element's sites in the structure's order.", "The gradients are those of the magnetic state, whose order, uneven filling of the orbitals or slight distortion can give a site a gradient or an asymmetry that the structure's symmetry forbids. Where it makes a site's atoms differ, the largest is given. An NQR line leaves out the hyperfine field of that order, which would split it.", "The remaining notes are on the crystal's structure and ground state.", "In our tests on five chlorides and bromides, the gap in r²SCAN with a U was up to 1.5 eV too narrow.", "r²SCAN+U+rVV10 can choose the wrong magnetic order, or give one to a crystal that really has none.", "A U can give moments to a compound with one d electron that really has none, as it does the metal SrVO₃, and VO₂, whose ions really pair."], "caution": "The crystal's structure or ground state is in some doubt; see the notes after the results.", "structure": {"cell": {"a": 6.166, "b": 3.91, "c": 7.045, "beta": 91.65}, "sites": [["Na", "1a", 0, 0, 0], ["Ti", "1f", 0, 0.5, 0.5], ["Br", "2m", 0.2383, 0, 0.3586], ["Br", "2n", 0.2464, 0.5, 0.7949]], "relaxed_in": "r²SCAN+U+rVV10 (U = 1.4 eV on Ti)", "starting_structure": "a calculated one from the Alexandria database"}, "values": {"sites": {"Na": {"Vzz_1e21_V_per_m2": -0.38, "asymmetry": 0.43, "isotope": "23Na", "quadrupole_coupling_size_MHz": 0.957, "highest_NQR_line_MHz": 0.493}, "Ti": {"Vzz_1e21_V_per_m2": 5.0, "asymmetry": 0.09, "isotope": "49Ti", "quadrupole_coupling_size_MHz": 29.9, "highest_NQR_line_MHz": 6.4}, "Br1": {"Vzz_1e21_V_per_m2": -14.4, "asymmetry": 0.64, "Vzz_axis": "towards a neighbouring Na", "isotope": "79Br", "quadrupole_coupling_size_MHz": 107, "highest_NQR_line_MHz": 57.1}, "Br2": {"Vzz_1e21_V_per_m2": 15.5, "asymmetry": 0.25, "Vzz_axis": "towards a neighbouring Ti", "isotope": "79Br", "quadrupole_coupling_size_MHz": 116, "highest_NQR_line_MHz": 58.6}}}, "ground_state": {"method": "r²SCAN+U+rVV10", "program": "dft", "energy_above_hull_meV_per_atom": 15, "magnetic_order": "ferromagnetic", "kind_of_order_is_decided_in_this_method": false}, "notes_on_the_results": {"notes": ["By Löwdin's projections, Br1's p orbital along the axis of Vzz holds 1.89 electrons, and the two across it 1.78 each on average; Br2's p orbital along the axis of Vzz holds 1.74 electrons, and the two across it 1.89 each on average. These counts move charge from anions to cations, so they compare only between sites with like neighbours, and to about 0.03 electron. In our tests an imbalance of under 0.2 electron followed the gradient poorly.", "The remaining notes are on the crystal's structure and ground state.", "The magnetic order is undecided, since the lowest states are too close to rank with confidence.", "The electrons with a U may settle in several states, and this is the lowest that a search found in this cell."]}, "run_times": {"this_property": ["r²SCAN+U+rVV10 single point with electric field gradients (6 atoms, 224 k-points, spin-polarised): 21 s on 16 vCPUs (Intel Xeon).", "r²SCAN+U+rVV10 single point (6 atoms, 224 k-points, spin-polarised): 17 s on 16 vCPUs (Intel Xeon).", "Together these used 10 vCPU-minutes."]}}